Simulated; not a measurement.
{"formula": "CoSc7Br12", "space_group": "R-3", "property": "Seebeck coefficient against doping and temperature", "of": {"carriers": "holes"}, "method": {"name": "Boltzmann equation at a constant relaxation time, on r²SCAN's bands with spin–orbit coupling and without rVV10", "program": "The DFT code and BoltzTraP2 26.3.1", "known_error": "In our tests on 18 doped crystals with gaps under 1 eV in r²SCAN, it missed 76 measured coefficients by 24 μV/K in the median, and nine in ten by under 100."}, "notes": ["BoltzTraP2 interpolated the bands from 75 k-points that symmetry leaves distinct, and misses further points near the edges by about 2 meV.", "The undoped values hang on the gap, and the coefficient above all on the assumption that electrons and holes have the same relaxation time.", "Each mass is that of one parabolic band with as many holes and the same conductivity or Seebeck coefficient. Those are of the holes alone, and count the undoped crystal's own among them.", "The values without an axis are for grains of all orientations side by side.", "While one sign of carrier conducts, the coefficient depends on how the relaxation time changes with energy, and not on its length. The second set of values has scattering in proportion to the density of states, which in doped crystals missed measurements by more, nearly always falling short, and sometimes had the wrong sign.", "Doping only moves the Fermi level in the static crystal's bands, which is crude at 10²¹ per cm³. Phonon drag and polarons are left out, and whether the crystal can be so doped or so heated isn't calculated."], "caution": "Some of these results are doubtful; see the notes after them.", "values": {"net_doping_per_cm3": [1e+18, 1e+19, 1e+20, 1e+21], "seebeck_coefficient_microvolt_per_K": {"300 K": [229, 320, 329, 137], "600 K": [157, 160, 182, 168], "900 K": [129, 129, 133, 139]}, "seebeck_coefficient_with_scattering_by_density_of_states_microvolt_per_K": {"300 K": [226, 309, 308, 129], "600 K": [172, 175, 196, 182], "900 K": [155, 156, 159, 161]}, "seebeck_coefficient_by_axis_microvolt_per_K": {"a": {"300 K": [286, 358, 335, 143], "600 K": [204, 206, 220, 176], "900 K": [175, 176, 176, 158]}, "c": {"300 K": [150, 262, 318, 128], "600 K": [87, 91, 124, 152], "900 K": [58, 59, 67, 105]}}, "conductivity_over_relaxation_time_1e18_per_ohm_m_s": {"300 K": [0.11, 0.13, 0.61, 5.1], "600 K": [1.1, 1.1, 1.3, 3.7], "900 K": [2.3, 2.3, 2.4, 3.6]}, "conductivity_over_relaxation_time_by_axis_1e18_per_ohm_m_s": {"a": {"300 K": [0.095, 0.12, 0.58, 4.9], "600 K": [1.0, 1.0, 1.2, 3.6], "900 K": [2.1, 2.1, 2.2, 3.6]}, "c": {"300 K": [0.14, 0.16, 0.69, 5.6], "600 K": [1.4, 1.4, 1.5, 3.8], "900 K": [2.8, 2.8, 2.8, 3.8]}}, "undoped_seebeck_coefficient_microvolt_per_K": {"300 K": 217, "600 K": 157, "900 K": 129}, "undoped_seebeck_coefficient_with_scattering_by_density_of_states_microvolt_per_K": {"300 K": 215, "600 K": 172, "900 K": 155}, "undoped_seebeck_coefficient_by_axis_microvolt_per_K": {"a": {"300 K": 275, "600 K": 204, "900 K": 175}, "c": {"300 K": 136, "600 K": 87, "900 K": 58}}, "undoped_conductivity_over_relaxation_time_1e18_per_ohm_m_s": {"300 K": 0.11, "600 K": 1.1, "900 K": 2.3}, "undoped_conductivity_over_relaxation_time_by_axis_1e18_per_ohm_m_s": {"a": {"300 K": 0.092, "600 K": 1.0, "900 K": 2.1}, "c": {"300 K": 0.13, "600 K": 1.4, "900 K": 2.8}}, "undoped_carriers_of_each_sign_per_cm3": {"300 K": 1.2e+19, "600 K": 2.2e+20, "900 K": 6.2e+20}, "fermi_level_below_the_valence_band_top_eV": {"300 K": [-0.11, -0.1, -0.05, 0.02], "600 K": [-0.11, -0.11, -0.1, -0.02], "900 K": [-0.11, -0.11, -0.11, -0.05]}, "conductivity_mass_in_electron_masses": {"300 K": [4.6, 4.6, 4.7, 5.5], "600 K": [7.4, 7.4, 7.4, 8.1], "900 K": [10, 10, 10, 11]}, "seebeck_mass_in_electron_masses": {"300 K": [6.4, 6.4, 6.3, 5.4], "600 K": [4.4, 4.4, 4.4, 4.0], "900 K": [3.2, 3.2, 3.2, 3.0]}, "highest_power_factor_over_relaxation_time_1e10_W_per_m_K2_s": {"300 K": 11, "600 K": 10, "900 K": 7.1}, "doping_at_that_power_factor_per_cm3": {"300 K": 5e+20, "600 K": 1e+21, "900 K": 1e+21}, "seebeck_coefficient_at_that_power_factor_microvolt_per_K": {"300 K": 190, "600 K": 168, "900 K": 139}, "gap_of_these_bands_eV": 0.22}, "structure": {"cell": {"a": 13.754, "c": 9.57}, "sites": [["Co", "3a", 0, 0, 0], ["Sc", "3b", 0, 0, 0.5], ["Sc", "18f", 0.0444, 0.1609, 0.8593], ["Br", "18f", 0.0198, 0.5874, 0.6587], ["Br", "18f", 0.0501, 0.1761, 0.3383]], "relaxed_in": "r²SCAN+rVV10", "starting_structure": "a calculated one from the Materials Project"}, "ground_state": {"method": "r²SCAN+rVV10", "program": "dft", "energy_above_hull_meV_per_atom": 0, "magnetic_order": "none"}, "notes_on_the_results": {"notes": ["The undoped crystal's own electrons and holes change the coefficient by 10 μV/K or more up to 10¹⁹ per cm³ at 300 K, up to 10²¹ at 600 K and up to 10²¹ at 900 K, and the second set's often at heavier doping and lower temperature too. Those values hang on the gap, and on giving electrons and holes the same relaxation time. r²SCAN usually makes a gap too narrow. HSE06 gives these bands a gap of 0.64 eV.", "The bands have a gap of 0.22 eV, against a gap of 0.22 eV without spin–orbit coupling.", "Within 0.3 eV of their top, the valence bands have maxima at Γ (one valley), at Γ (one valley, 0.02 eV lower), at the zone-boundary point k = (0.5, 0.5, 0) (one valley, 0.07 eV lower) and at a point near k = (0, 0.4, 0.1) (one valley, 0.15 eV lower). Here k is in the reciprocal axes of the conventional cell. Valleys with a barrier of under 15 meV between them count as one.", "The highest power factor is sought among the dopings of 10¹⁷ to 10²¹ per cm³ that give the coefficient the carriers' own sign, and leave the Fermi level within 0.5 eV of the gap. At 600 and 900 K it is still rising at one of those limits.", "The remaining notes are on the crystal's structure and ground state.", "In r²SCAN+rVV10, a gap as narrow as this crystal's is often half the real one, or less."]}, "run_times": {"this_property": ["r²SCAN single point (20 atoms, 3×3×3 k-mesh): 15 s on 4 vCPUs (AMD EPYC).", "r²SCAN single point (20 atoms, 100 k-points): 12 s on 16 vCPUs (AMD EPYC).", "r²SCAN single point with band energies, 2 runs (20 atoms, 54 k-points): 12 s (bands at 53 k-points) and 16 s (bands at 59 k-points) on 16 vCPUs (AMD EPYC).", "r²SCAN+SOC single point with band energies, 2 runs (20 atoms, 54 k-points): 25 s (bands at 19 k-points) and 2.2 min (bands at 96 k-points) on 16 vCPUs.", "BoltzTraP2, band interpolation and Boltzmann transport (20 atoms, 8 bands, 75 irreducible k-points): 3 s on 4 vCPUs (Intel Xeon).", "BoltzTraP2, band interpolation and search for valleys (20 atoms, 8 bands, 75 irreducible k-points): 2 s on 4 vCPUs (Intel Xeon).", "Together these used 54 vCPU-minutes."]}}